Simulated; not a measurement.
{"formula": "Mg3Mo2O8(OH)2", "space_group": "P2_1/c", "property": "electric field gradients and quadrupole couplings", "method": {"name": "r²SCAN", "program": "dft", "known_error": "In our tests on 74 crystals, 83 quadrupole couplings of various elements lay typically 10% from the measured ones, and within 25% four times in five, though small ones can be far off."}, "notes": ["The gradients are for atoms at rest. Vzz is the tensor's principal value of largest size. A coupling is the size of eQVzz/h, for the isotope's tabulated quadrupole moment Q (Stone, IAEA, INDC(NDS)-0833, 2021). A site's number counts its element's sites in the structure's order.", "Our tests had no ²H. Where water or a CH₃, NH₃ or NH₄ group turns, a measured coupling is an average, and can be far smaller.", "The remaining notes are on the crystal's structure and ground state.", "In a wide-gap oxide of Ti, V, Nb, Ta, Mo or W, the gap in r²SCAN is typically 0 to 15% below the measured edge of absorption, by our tests."], "caution": "Some of these results are doubtful; see the notes after them.", "structure": {"cell": {"a": 5.337, "b": 14.672, "c": 6.766, "beta": 127.63}, "sites": [["Mg", "2a", 0, 0, 0], ["Mg", "4e", 0.4119, 0.0992, 0.5172], ["Mo", "4e", 0.3964, 0.6537, 0.3759], ["O", "4e", 0.0212, 0.6416, 0.0881], ["O", "4e", 0.1922, 0.5245, 0.8573], ["O", "4e", 0.3129, 0.1095, 0.1505], ["O", "4e", 0.3999, 0.5887, 0.601], ["O", "4e", 0.4571, 0.7312, 0.9572], ["H", "4e", 0.0691, 0.5553, 0.8978]], "relaxed_in": "r²SCAN", "starting_structure": "a guess, made by putting other elements into another crystal's structure, and relaxing or resizing it with learned potentials"}, "values": {"sites": {"Mg1": {"Vzz_1e21_V_per_m2": -2.81, "asymmetry": 0.68, "Vzz_axis": "towards a neighbouring O", "isotope": "25Mg", "quadrupole_coupling_size_MHz": 13.5, "highest_NQR_line_MHz": 3.77}, "Mg2": {"Vzz_1e21_V_per_m2": 1.59, "asymmetry": 0.41, "Vzz_axis": "towards a neighbouring O", "isotope": "25Mg", "quadrupole_coupling_size_MHz": 7.67, "highest_NQR_line_MHz": 2.23}, "Mo": {"Vzz_1e21_V_per_m2": -4.13, "asymmetry": 0.68, "isotope": "95Mo", "quadrupole_coupling_size_MHz": 2.2, "highest_NQR_line_MHz": 0.613}, "O1": {"Vzz_1e21_V_per_m2": 2.35, "asymmetry": 0.88, "isotope": "17O", "quadrupole_coupling_size_MHz": 1.45, "highest_NQR_line_MHz": 0.392}, "O2": {"Vzz_1e21_V_per_m2": 11.7, "asymmetry": 0.03, "isotope": "17O", "quadrupole_coupling_size_MHz": 7.27, "highest_NQR_line_MHz": 2.18}, "O3": {"Vzz_1e21_V_per_m2": 2.97, "asymmetry": 0.51, "isotope": "17O", "quadrupole_coupling_size_MHz": 1.84, "highest_NQR_line_MHz": 0.527}, "O4": {"Vzz_1e21_V_per_m2": 2.5, "asymmetry": 0.66, "isotope": "17O", "quadrupole_coupling_size_MHz": 1.55, "highest_NQR_line_MHz": 0.433}, "O5": {"Vzz_1e21_V_per_m2": 2.22, "asymmetry": 0.6, "isotope": "17O", "quadrupole_coupling_size_MHz": 1.37, "highest_NQR_line_MHz": 0.388}, "H": {"Vzz_1e21_V_per_m2": 4.18, "asymmetry": 0.01, "isotope": "2H", "quadrupole_coupling_size_MHz": 0.289, "highest_NQR_line_MHz": 0.217}}}, "ground_state": {"method": "r²SCAN", "program": "dft", "energy_above_hull_meV_per_atom": 0, "magnetic_order": "none"}, "notes_on_the_results": {"notes": ["Where the asymmetry is near 1, Vzz's sign and axis say little."]}, "run_times": {"this_property": ["r²SCAN single point with electric field gradients (34 atoms, 96 k-points): 20 s on 16 vCPUs (Intel Xeon)."]}}